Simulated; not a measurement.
{"formula": "Na2Ti6O13", "space_group": "C2/m", "property": "relaxed structure and ground state", "method": {"name": "PBEsol", "program": "VASP 6.6.1", "in_general": "The crystal is relaxed with density functional theory in VASP, a plane-wave PAW code, using PBEsol, a GGA functional, with spin. DFT starts from a learned potential's guess (PET-MAD or PET-OMat) where that lies near the starting structure, and from the starting structure too where the guess goes far. A few collinear magnetic orders are tried wherever a moment survives, and the relaxation keeps the starting symmetry unless such an order lowers it. All this is at 0 K, for perfectly ordered crystals, without zero-point energy, spin–orbit coupling, a Hubbard U or long-range dispersion forces. VASP gives the energies, forces and stresses, and our own optimiser moves the atoms and the cell, with the stress corrected for the finite cutoff."}, "values": {"volume_Å3_per_atom": 12.1, "density_g_per_cm3": 3.54, "formation_energy_eV_per_atom": -2.977, "band_gap_eV": 3.07, "least_direct_gap_eV": 3.09, "magnetic_order": "none"}, "structure": {"cell": {"a": 15.062, "b": 3.726, "c": 9.166, "beta": 98.89}, "sites": [["Na", "4i", 0.4621, 0, 0.2675], ["Ti", "4i", 0.1149, 0, 0.0964], ["Ti", "4i", 0.166, 0, 0.4357], ["Ti", "4i", 0.2276, 0, 0.7695], ["O", "2a", 0, 0, 0], ["O", "4i", 0.0698, 0, 0.2925], ["O", "4i", 0.1265, 0, 0.6148], ["O", "4i", 0.1636, 0, 0.9141], ["O", "4i", 0.2405, 0, 0.2472], ["O", "4i", 0.2976, 0, 0.5706], ["O", "4i", 0.3562, 0, 0.8809]], "relaxed_in": "PBEsol", "starting_structure": "a measured one from the Crystallography Open Database", "before_relaxation": {"space_group": "C2/m", "cell": {"a": 15.11, "b": 3.744, "c": 9.169, "beta": 98.98}, "sites": [["Na", "4i", 0.4611, 0, 0.2658], ["Ti", "4i", 0.1144, 0, 0.0973], ["Ti", "4i", 0.1663, 0, 0.4364], ["Ti", "4i", 0.228, 0, 0.7709], ["O", "2a", 0, 0, 0], ["O", "4i", 0.0705, 0, 0.2924], ["O", "4i", 0.1266, 0, 0.6141], ["O", "4i", 0.1637, 0, 0.9132], ["O", "4i", 0.24, 0, 0.2447], ["O", "4i", 0.297, 0, 0.5713], ["O", "4i", 0.3567, 0, 0.883]]}}, "measured": ["Measured at an unlisted temperature: a = 15.110 Å, b = 3.744 Å, c = 9.169 Å and β = 98.98° (Kataoka et al., Chemistry of Materials, 2011; COD 4000748). The relaxed volume is 0.8% smaller. In the measured cell, the relaxed fractional coordinates put every atom within 0.03 Å of its measured place."], "notes_on_the_results": {"notes": ["Relaxed Na₂Ti₆O₁₃: space group C2/m, 21 atoms in the primitive cell, 12.10 Å³ per atom, 3.54 g/cm³", "Neighbours: Na has 10 O (4 at 2.46 to 2.62 and 6 at 2.97 to 3.31 Å) [2 more O at 3.65 to 3.69 Å]. Ti1, Ti2 and Ti3 have 6 O at 1.76 to 2.24 Å [TiO₆ octahedron, uneven bonds, angles 77 to 109°]. O1 has 2 Ti at 1.82 Å (180° apart) and 4 Na at 3.20 Å. O2 has 2 Ti at 1.80 and 2.02 Å (108° apart) and 2 Na at 2.46 Å. O3 has 2 Ti at 1.83 and 1.91 Å (109° apart) and 2 Na at 2.62 Å. O4 has 2 Ti at 1.76 and 1.93 Å (169° apart) and 2 Na at 2.97 Å. O5 and O6 have 4 Ti at 1.94 to 2.24 Å. O7 has 3 Ti (2 at 1.92 and 1 at 2.05 Å). The shortest Ti–Ti distance is 3.06 Å, Na–Ti 3.38 Å and Na–Na 3.73 Å.", "Formation energy: −2.977 eV per atom, from bcc Na (space group Im-3m), ω-Ti (space group P6/mmm; PBEsol puts this form 14 meV per atom lower than hcp Ti) and O₂ molecules.", "Magnetism: no moments survive from a start with parallel spins.", "Band gap (PBEsol): 3.07 eV, indirect, from a point near k = (0.31, 0.42, −0.27) to a point near k = (1, 0.33, 0). The least direct gap is 3.09 eV, at a point near k = (1, 0.33, 0). Here k is in the reciprocal axes of the conventional cell."]}, "run_times": {"this_calculation": ["VASP, PBEsol single point, 2 runs (21 atoms): 68 s (25 k-points, spin-polarised, light settings) and 82 s (96 k-points) on 32 vCPUs (AMD EPYC).", "The learned potential PET-OMat, finite-difference Hessian to precondition DFT's relaxation (21 atoms): 12 s on 4 vCPUs (AMD EPYC).", "VASP, PBEsol relaxation (21 atoms, 25 k-points, 4 steps): 2.3 min on 32 vCPUs (AMD EPYC).", "VASP, PBEsol single point with band energies (21 atoms, 48 k-points, bands at 151 k-points): 7.1 min on 32 vCPUs (AMD EPYC).", "Together these used 6.3 vCPU-hours."]}}